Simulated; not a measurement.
{"formula": "Hg2Mo2O7", "space_group": "P-1", "property": "band gap", "method": {"name": "HSE06, without phonons or spin–orbit coupling, but for the values that name the coupling", "program": "dft", "known_error": "In our tests on 25 oxides of early transition metals to which it gave 2 to 4 eV, HSE06 missed the measured gap, mostly an edge of absorption, by 0.4 eV on average, and was usually too wide."}, "notes": ["The change that spin–orbit coupling makes to the gap is from HSE06 made self-consistent with it.", "Coordinates of k are in the reciprocal axes of the conventional cell."], "structure": {"cell": {"a": 7.075, "b": 7.173, "c": 8.173, "alpha": 64.68, "beta": 66.87, "gamma": 67.11}, "sites": [["Hg", "2i", 0.1259, 0.3249, 0.3792], ["Hg", "2i", 0.3172, 0.173, 0.6335], ["Mo", "2i", 0.2004, 0.6219, 0.8787], ["Mo", "2i", 0.3098, 0.8728, 0.1367], ["O", "2i", 0.0344, 0.5, 0.8364], ["O", "2i", 0.0963, 0.0955, 0.1646], ["O", "2i", 0.2031, 0.7855, 0.0094], ["O", "2i", 0.2685, 0.6836, 0.3548], ["O", "2i", 0.3234, 0.7524, 0.6536], ["O", "2i", 0.3991, 0.3923, 0.9458], ["O", "2i", 0.4692, 0.0455, 0.8487]], "relaxed_in": "r²SCAN", "starting_structure": "a calculated one from the Materials Project"}, "values": {"band_gap_eV": 3.03, "gap_type": "direct", "valence_top_at": "zone-boundary point k = (0.5, 0.5, 0)", "conduction_bottom_at": "zone-boundary point k = (0.5, 0.5, 0)", "least_direct_gap_eV": 3.03, "band_gap_with_spin_orbit_eV": 3.04, "least_direct_gap_with_spin_orbit_eV": 3.04}, "ground_state": {"method": "r²SCAN", "program": "dft", "energy_above_hull_meV_per_atom": 0, "band_gap_eV": 2.42, "band_gap_with_spin_orbit_eV": 2.43, "magnetic_order": "none"}, "run_times": {"this_property": ["HSE06 single point with band energies, 2 runs (22 atoms): 22 s (12 k-points, bands at 2 k-points) and 63 s (36 k-points, bands at 9 k-points) on 16 vCPUs (AMD EPYC).", "HSE06+SOC single point with band energies (22 atoms, 12 k-points, bands at 2 k-points): 2.3 min on 32 vCPUs (AMD EPYC).", "Together these used 96 vCPU-minutes."]}}